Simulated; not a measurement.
{"formula": "CsRbBiF6", "space_group": "P-31c", "property": "Bader charges", "method": {"name": "r²SCAN, with Bader's analysis of the density", "program": "our DFT code", "known_error": "In our tests on over 100 crystals, our DFT code's and VASP's mean charges of an element differed by 0.01 e in the median, and by about 0.3 e at most, in perchlorates, where our DFT code's match a calculation with all the electrons."}, "notes": ["A Bader charge is not an oxidation state: in a salt it's usually smaller, and in an alloy it also counts how the atoms share the space.", "Our own script averages the atoms' charges, and gives any maximum of the density on a bond between two like atoms of a non-metal or metalloid to those atoms.", "The values leave out spin–orbit coupling.", "The remaining notes are on the crystal's structure and ground state.", "r²SCAN can choose the wrong magnetic order, or give one to a crystal that really has none."], "caution": "The crystal's structure or ground state is in some doubt; see the notes after the results.", "values": {"mean_charges_e": {"Cs": 0.95, "Rb": 0.92, "Bi": 2.53, "F": -0.73}, "mean_basin_volumes_Å3": {"Cs": 38.1, "Rb": 27.1, "Bi": 14.9, "F": 19.0}}, "structure": {"cell": {"a": 6.892, "c": 10.724}, "sites": [["Cs", "2b", 0, 0, 0], ["Rb", "2c", "1/3", "2/3", 0.25], ["Bi", "2d", "2/3", "1/3", 0.25], ["F", "12i", 0.0721, 0.4092, 0.6404]], "relaxed_in": "r²SCAN", "starting_structure": "a calculated one from the Alexandria database"}, "ground_state": {"method": "r²SCAN", "program": "our DFT code", "energy_above_hull_meV_per_atom": 74, "magnetic_order": "ferromagnetic", "kind_of_order_is_decided_in_this_method": false}, "notes_on_the_results": {"notes": ["The basins leave out 12% of the cell, where the density is under 0.001 electrons per bohr³.", "The remaining notes are on the crystal's structure and ground state.", "The magnetic order is undecided, since a rougher run with opposed spins, which are slight within the atomic spheres, ended near or below parallel spins and wasn't followed up.", "In r²SCAN, a gap as narrow as this crystal's is often half the real one, or less.", "By the formula's charges, its Bi has a partly filled s shell, so in the real crystal those ions may split into two valences, and have no moments. In our tests the lowest forms of BaBiO₃, SrBiO₃ and BiO₂ had two Bi sites and no moments."]}, "run_times": {"this_property": ["Our DFT code, r²SCAN single point with Bader charges (18 atoms, 144 k-points, spin-polarised): 34 s on 16 vCPUs (Intel Xeon)."]}}